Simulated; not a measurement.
{"material": "amorphous Ga₀.₅Si₀.₅O₁.₀₇N₀.₄₆ on 4H-SiC", "family": "amorphous insulators on GaN and silicon carbide", "design": {"channel": "4H-SiC", "host": "Si", "guest": "Ga", "share": 0.5, "nitrogen": 0.3}, "what": "one cell of amorphous Ga₀.₅Si₀.₅O₁.₀₇N₀.₄₆", "formula": "Ga25N23O53Si25", "method": "Quenched from the melt with the learned potential PET-MAD, which also gave the vibrations, and relaxed with its cell in r²SCAN (our DFT code). The gap with vibrations is from one snapshot, so its difference from the gap at rest is noisy. A gap is at Γ. It passes over one filled level for every 20 anions, and up to as many empty ones that are spread over fewer than ten atoms. The optical permittivity is from r²SCAN in VASP.", "check_against_measurements": {"summary": "Barriers for holes were compared with 18 photoemission values from three groups, mostly of simple oxides on GaN. A change of insulator within one group's values was 0.63 eV off, against 1.03 eV for predicting no change, but among the metal oxides alone it was hardly better than predicting no change. Barriers for electrons failed the same check (1.6 eV off, no better than no change), and oxynitrides, the interface's own dipole and the other properties are unchecked.", "properties": {"barrier for holes": {"bar": "missed, with an error in a change of 0.63 eV, where 0.5 was allowed and predicting no change gives 1.03", "least_change_taken_as_resolved": "0.65 eV"}}, "failed": {"barrier for electrons": "an error in a change of 1.63 eV, against a bar of 0.50 and 1.60 for predicting no change"}}, "known_limit": "Against 12 measured cases on GaN and SiC, ten of this method's conduction edges were within about 0.8 eV, as often high as low. MgO's was about 3 eV too low, and that of an oxide of Al and Ti 1.5 eV too high. So a change in the barrier for electrons between insulators was no better than predicting none.", "caveats": ["By our own rule, a cell is partly crystallised if its cations' strongest Bragg peak is over half a perfect crystal's. Glassy ones have 0.15 to 0.4 of it, and some lie between.", "The hybrid's gaps of these glasses can miss those of real films by about 2 eV either way. Silica's is 9.9 eV against a measured 8.9 (Afanas'ev and Stesmans, 2000), and MgO's barriers on GaN are 2.3 eV for holes and 0.1 for electrons, against a measured 1.2 and 2.8 (Supardan and colleagues, 2019)."], "quench_ps": 14.1, "partly_crystallised": false, "density_g_cm3": 3.276, "optical_permittivity_zz": 2.825, "gap_ev": {"r2scan": 2.976, "hse06": 3.974, "dielectric_dependent_pbe0": 5.66, "dielectric_dependent_pbe0_with_vibrations": 5.489}, "cations": {"Ga": {"anions_around": 4.0, "median_bond_angstrom": 1.89}, "Si": {"anions_around": 3.96, "median_bond_angstrom": 1.652}}, "largest_force_left_ev_angstrom": 0.054, "structure_from_learned_potential": {"lattice_angstrom": [[12.257, 0.0, 0.0], [0.0, 12.257, 0.0], [0.0, 0.0, 12.257]], "sites_fractional": [["Ga", 0.1361, 0.7454, 0.6839], ["Si", 0.0198, 0.6284, 0.2275], ["O", 0.2927, 0.4124, 0.6129], ["O", 0.6188, 0.6457, 0.6941], ["Si", 0.9087, 0.4648, 0.7655], ["Ga", 0.5216, 0.9434, 0.5572], ["O", 0.6592, 0.6187, 0.9182], ["Ga", 0.482, 0.0907, 0.3834], ["Si", 0.4169, 0.3074, 0.0892], ["O", 0.7833, 0.757, 0.5878], ["N", 0.33, 0.7561, 0.4479], ["N", 0.3434, 0.0131, 0.5557], ["Si", 0.0549, 0.9377, 0.5345], ["O", 0.2323, 0.486, 0.8075], ["Ga", 0.1558, 0.4788, 0.3607], ["N", 0.2967, 0.2482, 0.1382], ["Ga", 0.5652, 0.518, 0.1579], ["O", 0.5686, 0.0446, 0.9567], ["Ga", 0.2499, 0.1089, 0.4617], ["O", 0.2381, 0.3712, 0.3102], ["O", 0.0421, 0.7011, 0.899], ["N", 0.1371, 0.6132, 0.3045], ["Si", 0.659, 0.7072, 0.5794], ["O", 0.3185, 0.7649, 0.2029], ["N", 0.3957, 0.6627, 0.6543], ["O", 0.4194, 0.006, 0.1282], ["N", 0.2629, 0.5814, 0.0092], ["Si", 0.7507, 0.329, 0.2338], ["Ga", 0.2895, 0.8815, 0.5102], ["O", 0.3418, 0.0752, 0.3382], ["O", 0.9591, 0.742, 0.2667], ["Si", 0.0565, 0.9962, 0.7688], ["O", 0.1168, 0.0253, 0.4505], ["N", 0.0994, 0.4404, 0.495], ["O", 0.9529, 0.4895, 0.6454], ["Ga", 0.6906, 0.0983, 0.8926], ["Ga", 0.5139, 0.3777, 0.8294], ["O", 0.9963, 0.9075, 0.8469], ["N", 0.2709, 0.1756, 0.7561], ["Ga", 0.2357, 0.7292, 0.327], ["O", 0.5521, 0.0623, 0.6418], ["N", 0.4, 0.3442, 0.9465], ["Ga", 0.3104, 0.0245, 0.7139], ["Si", 0.9584, 0.7815, 0.8257], ["Si", 0.9682, 0.2975, 0.1142], ["O", 0.8449, 0.3499, 0.7603], ["O", 0.1598, 0.2962, 0.8911], ["Ga", 0.3474, 0.4969, 0.919], ["O", 0.6551, 0.3818, 0.8643], ["Ga", 0.8359, 0.5003, 0.129], ["N", 0.8299, 0.7631, 0.8729], ["Si", 0.7864, 0.6345, 0.8965], ["O", 0.4977, 0.2346, 0.3934], ["O", 0.6315, 0.8182, 0.9947], ["N", 0.2413, 0.2394, 0.5294], ["N", 0.4507, 0.5125, 0.7997], ["Si", 0.5952, 0.1833, 0.6607], ["O", 0.9254, 0.5362, 0.2423], ["Si", 0.4332, 0.7031, 0.524], ["O", 0.973, 0.9605, 0.2771], ["Ga", 0.3601, 0.6734, 0.0846], ["O", 0.8233, 0.5589, 0.797], ["N", 0.7042, 0.4316, 0.1623], ["O", 0.7007, 0.2726, 0.3386], ["Ga", 0.3573, 0.8251, 0.8471], ["Ga", 0.0011, 0.5559, 0.9826], ["O", 0.5875, 0.5796, 0.2894], ["Si", 0.4678, 0.084, 0.0261], ["Ga", 0.3115, 0.2264, 0.8999], ["O", 0.4876, 0.2689, 0.6989], ["O", 0.0096, 0.9978, 0.6422], ["O", 0.1827, 0.9612, 0.764], ["O", 0.4998, 0.2006, 0.0866], ["N", 0.5469, 0.7894, 0.5489], ["O", 0.5924, 0.4221, 0.4438], ["O", 0.0544, 0.6299, 0.0992], ["N", 0.9818, 0.7568, 0.6907], ["O", 0.5668, 0.9847, 0.4198], ["N", 0.0153, 0.4718, 0.8553], ["O", 0.9852, 0.1852, 0.0516], ["N", 0.8073, 0.0142, 0.9343], ["O", 0.8682, 0.281, 0.2074], ["Si", 0.5809, 0.5508, 0.4145], ["Si", 0.1308, 0.2124, 0.7802], ["N", 0.3035, 0.8078, 0.9899], ["Si", 0.1726, 0.3511, 0.5725], ["Si", 0.1267, 0.4076, 0.8141], ["Si", 0.0399, 0.5456, 0.5662], ["O", 0.4629, 0.4085, 0.1546], ["O", 0.9688, 0.6409, 0.5066], ["O", 0.8493, 0.5938, 0.0088], ["Si", 0.497, 0.6338, 0.7479], ["Si", 0.1922, 0.2826, 0.2261], ["O", 0.2369, 0.735, 0.7941], ["O", 0.488, 0.7231, 0.8556], ["O", 0.673, 0.6145, 0.4856], ["O", 0.7971, 0.2291, 0.9327], ["O", 0.1553, 0.8531, 0.5744], ["O", 0.1367, 0.8477, 0.3339], ["O", 0.3564, 0.0984, 0.9558], ["O", 0.464, 0.5893, 0.4626], ["O", 0.1584, 0.1655, 0.2862], ["Ga", 0.3096, 0.1048, 0.1916], ["Ga", 0.1061, 0.021, 0.2795], ["O", 0.2077, 0.9938, 0.1673], ["N", 0.9606, 0.8538, 0.4744], ["Si", 0.9158, 0.7512, 0.5658], ["N", 0.1085, 0.3264, 0.6985], ["Ga", 0.3049, 0.8911, 0.1154], ["O", 0.9338, 0.4093, 0.0515], ["Ga", 0.3457, 0.2632, 0.6423], ["Ga", 0.76, 0.8757, 0.9448], ["Si", 0.6073, 0.2937, 0.4349], ["Ga", 0.9173, 0.1243, 0.9338], ["N", 0.6817, 0.187, 0.766], ["N", 0.5071, 0.634, 0.0686], ["O", 0.4104, 0.9261, 0.7596], ["O", 0.6447, 0.2412, 0.5504], ["O", 0.1503, 0.6025, 0.6266], ["Ga", 0.1911, 0.7016, 0.9411], ["N", 0.0347, 0.1229, 0.821], ["Si", 0.7462, 0.2938, 0.8278], ["O", 0.0804, 0.3312, 0.176], ["Si", 0.0001, 0.8445, 0.3366], ["Ga", 0.2986, 0.5479, 0.6804], ["Si", 0.5714, 0.7037, 0.9693]]}, "structure_after_r2scan": {"lattice_angstrom": [[12.134, -0.231, 0.044], [-0.231, 12.41, 0.15], [0.044, 0.15, 12.175]], "sites_fractional": [["Ga", 0.1457, 0.7455, 0.6775], ["Si", 0.0236, 0.6243, 0.2328], ["O", 0.2964, 0.4139, 0.608], ["O", 0.6259, 0.6448, 0.6983], ["Si", 0.9116, 0.4646, 0.7712], ["Ga", 0.5698, 0.9374, 0.5462], ["O", 0.6594, 0.6154, 0.9234], ["Ga", 0.4453, 0.089, 0.4425], ["Si", 0.4116, 0.3079, 0.0882], ["O", 0.7923, 0.7487, 0.5898], ["N", 0.3392, 0.7744, 0.4491], ["N", 0.3271, 0.039, 0.547], ["Si", 0.0549, 0.9351, 0.5347], ["O", 0.2342, 0.486, 0.8056], ["Ga", 0.1594, 0.4775, 0.3579], ["N", 0.2894, 0.245, 0.1375], ["Ga", 0.5626, 0.5178, 0.1571], ["O", 0.5737, 0.0455, 0.9677], ["Ga", 0.2217, 0.1274, 0.4451], ["O", 0.2336, 0.3707, 0.3037], ["O", 0.0459, 0.6969, 0.8998], ["N", 0.1425, 0.6147, 0.3096], ["Si", 0.6677, 0.6996, 0.5804], ["O", 0.3174, 0.769, 0.2006], ["N", 0.4045, 0.6627, 0.6496], ["O", 0.4163, 0.0087, 0.1263], ["N", 0.2637, 0.5826, 0.0066], ["Si", 0.7272, 0.3226, 0.2317], ["Ga", 0.2978, 0.8993, 0.5062], ["O", 0.3327, 0.0865, 0.3399], ["O", 0.9618, 0.7341, 0.2691], ["Si", 0.0595, 0.9944, 0.7699], ["O", 0.104, 0.0244, 0.4438], ["N", 0.099, 0.4436, 0.4947], ["O", 0.9597, 0.4953, 0.652], ["Ga", 0.6949, 0.0932, 0.8934], ["Ga", 0.5151, 0.3799, 0.8286], ["O", 0.0015, 0.9012, 0.8487], ["N", 0.2726, 0.1821, 0.749], ["Ga", 0.2398, 0.7352, 0.3317], ["O", 0.5646, 0.0633, 0.6249], ["N", 0.3986, 0.3469, 0.9459], ["Ga", 0.3115, 0.0347, 0.7082], ["Si", 0.9652, 0.7763, 0.8255], ["Si", 0.9533, 0.2904, 0.1202], ["O", 0.846, 0.3502, 0.7611], ["O", 0.1615, 0.2928, 0.8911], ["Ga", 0.3478, 0.4977, 0.9201], ["O", 0.6557, 0.3739, 0.8664], ["Ga", 0.8358, 0.496, 0.1367], ["N", 0.8341, 0.7573, 0.8722], ["Si", 0.789, 0.6295, 0.9014], ["O", 0.4703, 0.2355, 0.4584], ["O", 0.6352, 0.816, 0.9886], ["N", 0.2278, 0.2463, 0.5261], ["N", 0.4538, 0.5125, 0.7991], ["Si", 0.6005, 0.1852, 0.6583], ["O", 0.9282, 0.5291, 0.2503], ["Si", 0.4402, 0.7121, 0.5197], ["O", 0.9707, 0.9482, 0.2689], ["Ga", 0.3588, 0.6772, 0.085], ["O", 0.8258, 0.5542, 0.8039], ["N", 0.6967, 0.4301, 0.1597], ["O", 0.6587, 0.271, 0.3332], ["Ga", 0.3631, 0.8316, 0.8417], ["Ga", 0.0049, 0.5517, 0.9876], ["O", 0.5965, 0.5775, 0.2873], ["Si", 0.4693, 0.0891, 0.0261], ["Ga", 0.3153, 0.228, 0.8923], ["O", 0.49, 0.2633, 0.6951], ["O", 0.0109, 0.9922, 0.6431], ["O", 0.1868, 0.965, 0.7646], ["O", 0.4956, 0.205, 0.087], ["N", 0.5659, 0.7882, 0.5449], ["O", 0.5736, 0.4248, 0.4479], ["O", 0.0583, 0.6254, 0.1034], ["N", 0.9909, 0.7527, 0.6903], ["O", 0.5478, 0.9948, 0.4133], ["N", 0.0177, 0.4674, 0.8626], ["O", 0.9747, 0.1817, 0.0577], ["N", 0.8117, 0.0093, 0.9268], ["O", 0.8445, 0.2715, 0.2098], ["Si", 0.5777, 0.5525, 0.4134], ["Si", 0.1335, 0.2135, 0.7773], ["N", 0.3084, 0.8098, 0.9867], ["Si", 0.1695, 0.3553, 0.5738], ["Si", 0.1271, 0.4051, 0.8172], ["Si", 0.0457, 0.5473, 0.5643], ["O", 0.4565, 0.4076, 0.1557], ["O", 0.9736, 0.6394, 0.5048], ["O", 0.8525, 0.5898, 0.0138], ["Si", 0.5006, 0.6344, 0.7478], ["Si", 0.1844, 0.2794, 0.2249], ["O", 0.2444, 0.7383, 0.7892], ["O", 0.4911, 0.7229, 0.8527], ["O", 0.6733, 0.6074, 0.4892], ["O", 0.7973, 0.2229, 0.9334], ["O", 0.162, 0.8602, 0.5719], ["O", 0.1396, 0.8481, 0.3327], ["O", 0.3645, 0.1025, 0.946], ["O", 0.4624, 0.6037, 0.4505], ["O", 0.1463, 0.1647, 0.2929], ["Ga", 0.3154, 0.1049, 0.1921], ["Ga", 0.1018, 0.0183, 0.2725], ["O", 0.2062, 0.9967, 0.1633], ["N", 0.9633, 0.8482, 0.4738], ["Si", 0.9242, 0.7448, 0.5663], ["N", 0.1059, 0.3289, 0.701], ["Ga", 0.3021, 0.894, 0.1112], ["O", 0.9261, 0.4038, 0.0586], ["Ga", 0.3517, 0.265, 0.6213], ["Ga", 0.7683, 0.8706, 0.9387], ["Si", 0.59, 0.2981, 0.448], ["Ga", 0.92, 0.1222, 0.9325], ["N", 0.6827, 0.1834, 0.7667], ["N", 0.5044, 0.6335, 0.0695], ["O", 0.4105, 0.9317, 0.7448], ["O", 0.6577, 0.2542, 0.5536], ["O", 0.1595, 0.6065, 0.6194], ["Ga", 0.1964, 0.7005, 0.9359], ["N", 0.038, 0.1189, 0.8204], ["Si", 0.7463, 0.2896, 0.8293], ["O", 0.0674, 0.3222, 0.1828], ["Si", 0.0022, 0.838, 0.3353], ["Ga", 0.3039, 0.5461, 0.6754], ["Si", 0.5728, 0.7017, 0.9682]]}, "run_times": ["r²SCAN and HSE06 on the channel's crystal in our DFT code (8 atoms): 8 s on 16 vCPUs (Intel Xeon).", "melt, quench and vibrations of the glass with PET-MAD, 6 runs (126 atoms): 2,041 to 3,072 s each on 4 vCPUs (AMD EPYC).", "r²SCAN relaxation of the glass in our DFT code, 6 runs (126 atoms): 145 to 223 s each on 16 vCPUs (AMD EPYC).", "levels of the glass in our DFT code, once with HSE06 and twice with dielectric-dependent PBE0, 6 runs (126 atoms): 369 to 1,123 s each on 16 vCPUs (AMD EPYC, Intel Xeon).", "melt and quench of the insulator on the channel with PET-MAD, 10 runs (299 atoms): 1,164 to 3,188 s each on 16 vCPUs (AMD EPYC).", "r²SCAN relaxation of the stack in our DFT code, 10 runs (395 atoms): 195 to 670 s each on 16 vCPUs (AMD EPYC, Intel Xeon)."]}